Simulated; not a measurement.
{"formula": "ZrFe2", "space_group": "Fd-3m", "property": "relaxed structure and ground state", "method": {"name": "vdW-DF-cx", "program": "VASP 6.6.1", "in_general": "The crystal is relaxed with density functional theory in VASP, a plane-wave PAW code, using vdW-DF-cx, a nonlocal van der Waals functional, with spin. DFT starts from a learned potential's guess (PET-MAD or PET-OMat) where that lies near the starting structure, and from the starting structure too where the guess goes far. A few collinear magnetic orders are tried wherever a moment survives, and the relaxation keeps the starting symmetry unless such an order lowers it. All this is at 0 K, for perfectly ordered crystals, without zero-point energy, spin–orbit coupling or a Hubbard U. VASP gives the energies, forces and stresses, and our own optimiser moves the atoms and the cell, with the stress corrected for the finite cutoff.", "caveats": ["This functional's exchange is a GGA's, which makes a magnetic insulator's gap far too narrow, or closes it. In our test rev-vdW-DF2 gave NiCl₂ 1.0 eV, where HSE06 gave 4.2."]}, "notes": ["This functional's exchange is a GGA's, which makes a magnetic insulator's gap far too narrow, or closes it. In our test rev-vdW-DF2 gave NiCl₂ 1.0 eV, where HSE06 gave 4.2."], "values": {"volume_Å3_per_atom": 13.93, "density_g_per_cm3": 8.06, "formation_energy_eV_per_atom": -0.311, "band_gap_eV": 0.0, "magnetic_order": "ferromagnetic", "net_spin_moment_μB_per_formula_unit": 2.99, "largest_atomic_spin_moment_μB": 1.79}, "structure": {"origin_choice": 2, "cell": {"a": 6.94}, "sites": [["Zr", "8a", 0.125, 0.125, 0.125], ["Fe", "16d", 0.5, 0.5, 0.5]], "relaxed_in": "vdW-DF-cx", "starting_structure": "a measured one from the Crystallography Open Database", "before_relaxation": {"space_group": "Fd-3m", "origin_choice": 2, "cell": {"a": 7.087}, "sites": [["Zr", "8a", 0.125, 0.125, 0.125], ["Fe", "16d", 0.5, 0.5, 0.5]]}}, "measured": ["Measured at an unlisted temperature: a = 7.087 Å (Brückner et al., Physica Status Solidi 23, 475, 1967; COD 1523305). The relaxed volume is 6.1% smaller."], "notes_on_the_results": {"notes": ["Relaxed ZrFe₂: space group Fd-3m, 6 atoms in the primitive cell, 13.93 Å³ per atom, 8.06 g/cm³", "Neighbours: Zr has 12 Fe at 2.88 Å and 4 Zr at 3.01 Å. Fe has 6 Fe at 2.45 Å and 6 Zr at 2.88 Å [icosahedron].", "Formation energy: −0.311 eV per atom, from hcp Zr (space group P6_3/mmc) and ferromagnetic bcc Fe (space group Im-3m).", "Magnetism: ferromagnetic, with a net moment of 2.99 μB per formula unit (μ₀M = 0.835 T). The moments within atomic spheres, whose radii are about 0.4 of each atom's shortest bond and so grow with it, are Zr −0.34, Fe 1.79 μB. The opposed moments on Zr are too small to count in the order's name, and over 0.5 μB they would make it ferrimagnetic.", "This is the lowest state found from 12 collinear starts. On the structure relaxed from parallel spins, rougher runs with fewer k-points give the states these energies in meV per Fe, by the share of Fe–Fe pairs that are opposed: parallel, 0; 1/4 at 2.45 Å and half at 4.25 Å (1.0 to 1.6 μB on Fe), +59; 1/3 at 2.45 Å and 2/3 at 4.25 Å (1.3 μB on Fe), +102; 2/3 at 2.45 Å and 2/3 at 4.25 Å (0.9 μB on Fe), +122. With each relaxed and with the full k-points, the best other state lies 50 meV per Fe higher. The list leaves out further states, from +147 up.", "Band gap (vdW-DF-cx): none, so it is a metal. The density of states at the Fermi level, averaged over about 0.1 eV, is 0.73 per eV per atom. Its spin polarisation is 16%, in favour of the minority spin."]}, "run_times": {"this_calculation": ["VASP, vdW-DF-cx single point, 17 runs: from 34 s (6 atoms, 4×4×4 k-mesh, spin-polarised, light settings) to 16 min (12 atoms, 256 k-points, spin-polarised) on 16 vCPUs, summing to 51 min.", "The learned potential PET-OMat, finite-difference Hessian to precondition DFT's relaxation, 3 runs: from 7 s (6 atoms) to 9 s (12 atoms) on 4 vCPUs (Intel Xeon), summing to 24 s.", "VASP, vdW-DF-cx relaxation, 3 runs (spin-polarised): from 3.9 min (6 atoms, 6×6×6 k-mesh, 3 steps) to 49 min (12 atoms, 256 k-points, 5 steps) on 16 vCPUs, summing to 73 min.", "VASP, vdW-DF-cx single point with band energies (6 atoms, 8×8×8 k-mesh, bands at 68 k-points, spin-polarised): 2.0 min on 16 vCPUs (Intel Xeon).", "Together these used 34 vCPU-hours."]}}